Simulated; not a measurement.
{"material": "amorphous SiO₂/largely crystalline HfO₂ with an oxide layer of 75% V and 25% Dy", "family": "dipole layers between amorphous silica and largely crystalline hafnia", "design": {"dopant": "V", "codopant": "Dy", "share": 25}, "added_cations_1e14_per_cm2": {"Dy": 1.81, "V": 5.44}, "method": "Learned potentials made this structure. NEP89 quenched the two films, and PET-MAD relaxed them, and then, with every mass set to 25 u, melted the middle of the stack at 5000 K, held it at 3200 K for 4.5 ps, cooled it to 1400 K in 9 ps and then to 100 K, and relaxed it. r²SCAN in our DFT code at 500 eV (PAW, Γ point, dipole correction) then relaxed it for up to 12 steps, towards 0.12 eV/Å. Atoms tagged 0 stayed where the potentials put them, and those tagged 2 moved as one body. The undoped stacks' and crystalline oxides' values were calculated beforehand in our DFT code, with the same PAW files. A threshold shift is the vacuum step of a blank, which is the same stack with a layer of HfO₂, less this stack's. The learned potential is poor for open 4f shells, so it melted Y in place of Dy, and only the DFT relaxation tells the two apart. There Dy is trivalent, with its 4f electrons held in the core, so their levels are left out of the gap.", "check_against_measurements": "This method missed its check: for six elements, differences between mean shifts were 0.32 V off, where 0.25 was allowed and predicting no change gives 0.44. That supports a large change's direction, and not its size. The other quantities are unchecked. Measured with Dy alone, in other stacks: about −0.25 V from a 1 nm cap, of which an unknown share reached the interface (Van Elshocht et al., Journal of Vacuum Science and Technology B 27, 209, 2009). No measured shift was compared for V.", "limits": "There is no silicon channel, gate metal or fixed charge, and the layer was put at the interface by hand. The potentials have no explicit long-range electrostatics. PET-MAD's energies favour large dipoles more than r²SCAN's do, so it probably exaggerates differences between layers. The slab's free faces can set its gap. The melt's height is fixed by an assumed volume for each oxide, which the added thickness mostly repeats.", "note": "This is one small glass. Its step scatters from glass to glass by 0.6 to 1.2 V, depending on the layer, so only the mean of many is a prediction. A state's shares are as our DFT code divides it among the atoms, and another division would give other shares.", "caution": "Some of these results are doubtful; see the notes after them.", "zero_of_the_shifts": "The blank only adds HfO₂ to HfO₂, which should shift nothing, yet its vacuum step lies 0.26 ± 0.05 V from that of the stack with no layer, for an unknown cause. So the zero of these shifts is unsure by about that much, and those from the blank were mostly more negative than the measured ones. This layer's mean shift is negative from the blank and positive from the stack with no layer, so the calculation doesn't show which way it moves a threshold.", "threshold_shift_of_all_cells_V": {"mean": -0.246, "standard_error": 0.07, "cells": 124, "mean_from_the_stack_with_no_layer": 0.017}, "r2SCAN": {"vacuum_step_hafnia_less_silica_eV": -0.28, "slab_gap_eV": 2.064, "highest_filled_state_shares": {"O": 0.95, "Si": 0.0, "Hf": 0.04, "V": 0.01, "Dy": 0.0}, "lowest_empty_state_shares": {"O": 0.25, "Si": 0.0, "Hf": 0.02, "V": 0.73, "Dy": 0.0}, "threshold_shift_V": -1.719, "largest_force_left_eV_per_angstrom": 0.1, "dopants": {"Dy": {"effective_coordination_number": 5.45, "oxygen_bond_angstrom": 2.248, "share_of_its_oxygens_on_Si": 0.27, "share_of_its_oxygens_on_Hf": 0.36}, "V": {"effective_coordination_number": 4.02, "oxygen_bond_angstrom": 1.732, "share_of_its_oxygens_on_Si": 0.09, "share_of_its_oxygens_on_Hf": 0.65}}, "Si_O_Si_bridges": 43, "oxygens_on_one_Si": 9, "O_O_bonds": 0}, "HSE06_on_that_structure": {"vacuum_step_hafnia_less_silica_eV": -0.314, "slab_gap_eV": 3.225}, "structure_from_the_learned_potentials": {"cell_angstrom": [10.5, 10.5, 30.0], "elements": "O O O O Si O O Si O O O Si O O Si O O Si O O O O O O O O O O Si O Si O Si O O Si O Si O O O O Si O Si O O Si O O Si Si Si O O Si O O O O O Si Si O Si Si O Si Si Si O O O O O O O O O O O Hf Hf O Hf Hf O O O O O O O O O O O O O Hf O Hf O Hf O O O Hf O O O O Hf O O O O O Hf O Hf O Hf Hf Hf Hf Hf Hf Hf Hf O O O Hf Hf O O Hf O O O Hf O Hf V O O O O O O O V O O O O V V O O O Dy O O V O Dy V O", "tags": "10111101010011110011001101001001100010001001010101010111000000010100100111211111222121211122212122222212121112221111221211211111212212222222111211111111111111111111111111", "positions_angstrom": [[0.652, 2.058, 9.718], [8.316, 8.392, 5.524], [3.723, 4.581, 11.934], [8.012, 3.935, 17.12], [9.678, 2.141, 10.53], [6.057, 2.238, 12.862], [6.318, 6.711, 5.345], [3.666, 4.939, 13.558], [1.421, 1.264, 5.599], [4.778, 9.266, 10.479], [6.534, 1.057, 6.024], [5.37, 5.598, 6.037], [2.944, 7.776, 11.891], [4.289, 4.871, 9.432], [8.922, 7.644, 10.842], [8.017, 1.985, 10.884], [9.181, 1.003, 5.665], [1.27, 0.757, 8.896], [5.346, 8.744, 13.149], [4.108, 0.741, 13.688], [0.269, 9.429, 5.8], [5.67, 9.144, 5.832], [8.147, 7.222, 12.126], [3.456, 7.405, 9.319], [2.613, 5.385, 7.64], [5.586, 1.357, 10.389], [7.86, 4.992, 8.201], [8.038, 2.604, 7.382], [4.884, 4.983, 10.914], [3.978, 0.631, 5.8], [2.709, 4.539, 6.256], [9.226, 6.347, 9.921], [4.071, 7.752, 10.802], [3.137, 3.019, 6.553], [5.168, 0.045, 8.097], [8.206, 8.943, 8.424], [1.439, 10.102, 10.001], [0.126, 0.5, 6.183], [1.202, 4.577, 5.664], [2.591, 0.856, 7.969], [10.017, 0.766, 11.436], [9.595, 8.329, 7.845], [6.825, 8.054, 6.106], [8.054, 5.188, 14.456], [2.78, 1.459, 6.468], [5.251, 6.612, 11.106], [8.992, 4.563, 5.862], [6.529, 2.434, 11.331], [10.44, 6.802, 5.871], [5.634, 1.832, 15.474], [10.389, 5.257, 6.344], [0.508, 9.922, 11.397], [3.793, 6.082, 8.481], [10.282, 8.473, 11.143], [9.475, 3.749, 10.136], [5.496, 0.628, 16.585], [3.939, 5.173, 5.368], [8.042, 10.459, 7.858], [7.034, 8.044, 7.735], [0.086, 0.824, 7.795], [4.993, 6.322, 7.437], [9.786, 8.22, 6.23], [7.77, 4.099, 6.852], [8.04, 8.804, 9.996], [9.235, 4.966, 9.071], [5.184, 0.029, 9.672], [6.305, 4.276, 6.193], [5.329, 0.082, 6.474], [4.9, 2.15, 14.051], [7.97, 1.132, 6.747], [10.423, 5.112, 7.979], [1.291, 9.674, 12.746], [2.328, 5.834, 13.833], [9.957, 3.586, 20.937], [5.776, 7.094, 24.601], [9.834, 6.909, 20.938], [4.771, 3.781, 21.0], [5.426, 5.718, 18.751], [9.882, 0.074, 20.978], [1.902, 9.029, 18.734], [8.538, 1.842, 22.838], [1.818, 8.839, 24.227], [4.404, 0.091, 23.128], [1.9, 0.08, 20.763], [9.652, 3.592, 23.128], [6.087, 5.275, 20.65], [5.816, 5.337, 22.645], [6.541, 3.234, 18.801], [4.616, 0.003, 20.972], [4.836, 7.038, 21.006], [8.218, 7.088, 24.653], [2.966, 0.09, 24.652], [3.289, 5.341, 22.839], [6.571, 5.801, 16.449], [0.525, 7.092, 24.599], [1.793, 1.605, 18.743], [5.776, 3.59, 24.602], [0.568, 8.838, 22.642], [2.966, 3.59, 24.655], [1.818, 5.34, 24.227], [8.217, 0.09, 24.651], [7.07, 8.839, 24.228], [3.053, 8.719, 14.652], [1.818, 1.838, 24.227], [7.972, 5.66, 19.369], [0.566, 5.341, 22.641], [9.339, 1.721, 18.991], [0.744, 8.896, 20.473], [4.318, 1.903, 19.364], [3.289, 1.842, 22.838], [8.54, 8.84, 22.838], [8.538, 5.341, 22.837], [1.725, 7.794, 13.546], [3.994, 7.21, 16.914], [9.54, 8.69, 19.282], [1.792, 7.136, 20.522], [8.217, 3.592, 24.655], [5.816, 1.832, 22.645], [2.943, 7.251, 18.522], [0.566, 1.831, 22.643], [2.979, 3.268, 18.738], [7.365, 3.543, 20.948], [7.069, 1.838, 24.229], [5.801, 8.846, 20.521], [3.286, 0.077, 19.172], [1.049, 5.208, 20.533], [0.602, 1.694, 20.452], [8.632, 3.605, 19.306], [4.403, 3.591, 23.131], [5.915, 1.994, 20.538], [2.966, 7.09, 24.652], [5.817, 8.838, 22.645], [1.379, 6.634, 17.21], [9.654, 0.091, 23.126], [7.069, 5.34, 24.229], [3.289, 8.84, 22.838], [0.526, 3.592, 24.597], [4.404, 7.092, 23.128], [5.776, 0.091, 24.601], [0.525, 0.09, 24.599], [10.464, 7.98, 14.678], [8.377, 10.387, 18.711], [2.62, 5.272, 19.116], [9.654, 7.091, 23.126], [4.435, 9.599, 14.212], [1.921, 3.822, 17.01], [7.604, 8.196, 15.144], [5.464, 9.705, 15.64], [7.047, 0.254, 20.199], [9.233, 9.597, 16.828], [4.552, 3.82, 17.224], [4.493, 8.789, 18.975], [5.985, 4.506, 17.619], [3.867, 3.382, 14.152], [10.427, 4.775, 18.762], [7.32, 7.316, 21.123], [10.181, 4.79, 15.931], [8.443, 7.256, 19.871], [0.811, 5.054, 17.2], [1.946, 3.376, 20.566], [6.827, 0.399, 17.466], [4.994, 5.732, 13.916], [5.908, 7.868, 17.09], [8.96, 6.837, 16.841], [4.072, 0.52, 17.289], [9.182, 8.258, 15.811], [7.174, 8.416, 18.916], [6.696, 6.879, 13.551], [8.426, 5.252, 16.048], [6.178, 3.977, 10.955]]}, "structure_after_r2SCAN": {"cell_angstrom": [10.5, 10.5, 30.0], "elements": "O O O O Si O O Si O O O Si O O Si O O Si O O O O O O O O O O Si O Si O Si O O Si O Si O O O O Si O Si O O Si O O Si Si Si O O Si O O O O O Si Si O Si Si O Si Si Si O O O O O O O O O O O Hf Hf O Hf Hf O O O O O O O O O O O O O Hf O Hf O Hf O O O Hf O O O O Hf O O O O O Hf O Hf O Hf Hf Hf Hf Hf Hf Hf Hf O O O Hf Hf O O Hf O O O Hf O Hf V O O O O O O O V O O O O V V O O O Dy O O V O Dy V O", "tags": "10111101010011110011001101001001100010001001010101010111000000010100100111211111222121211122212122222212121112221111221211211111212212222222111211111111111111111111111111", "positions_angstrom": [[0.742, 2.091, 9.686], [8.316, 8.392, 5.524], [4.163, 4.715, 12.033], [9.107, 4.554, 17.269], [9.813, 2.157, 10.533], [6.457, 2.448, 12.773], [6.318, 6.711, 5.345], [4.279, 5.112, 13.642], [1.421, 1.264, 5.599], [5.028, 9.271, 10.437], [6.534, 1.057, 6.024], [5.37, 5.598, 6.037], [3.428, 7.857, 11.957], [4.259, 4.868, 9.454], [8.95, 7.664, 10.863], [8.168, 1.909, 10.734], [9.181, 1.003, 5.665], [1.27, 0.757, 8.896], [5.991, 8.896, 13.543], [4.767, 0.918, 13.941], [0.269, 9.429, 5.8], [5.67, 9.144, 5.832], [8.217, 7.248, 12.177], [3.508, 7.43, 9.314], [2.613, 5.385, 7.64], [5.712, 1.392, 10.388], [7.86, 4.992, 8.201], [8.038, 2.604, 7.382], [5.128, 5.038, 10.806], [3.978, 0.631, 5.8], [2.709, 4.539, 6.256], [9.228, 6.36, 9.923], [4.347, 7.765, 10.695], [3.137, 3.019, 6.553], [5.168, 0.045, 8.097], [8.206, 8.943, 8.424], [1.456, 10.086, 9.962], [0.126, 0.5, 6.183], [1.202, 4.577, 5.664], [2.591, 0.856, 7.969], [10.215, 0.832, 11.498], [9.595, 8.329, 7.845], [6.825, 8.054, 6.106], [9.155, 5.658, 14.589], [2.78, 1.459, 6.468], [5.53, 6.64, 10.801], [8.992, 4.563, 5.862], [6.735, 2.487, 11.195], [10.44, 6.802, 5.871], [6.485, 2.206, 15.427], [10.389, 5.257, 6.344], [0.618, 9.917, 11.407], [3.793, 6.082, 8.481], [10.28, 8.549, 11.144], [9.552, 3.766, 10.13], [6.397, 1.131, 16.671], [3.939, 5.173, 5.368], [8.042, 10.459, 7.858], [7.034, 8.044, 7.735], [0.086, 0.824, 7.795], [4.993, 6.322, 7.437], [9.786, 8.22, 6.23], [7.77, 4.099, 6.852], [8.056, 8.803, 9.994], [9.235, 4.966, 9.071], [5.342, 0.067, 9.658], [6.305, 4.276, 6.193], [5.329, 0.082, 6.474], [5.519, 2.381, 14.126], [7.97, 1.132, 6.747], [10.423, 5.112, 7.979], [1.553, 9.619, 12.65], [3.01, 6.064, 14.028], [11.085, 4.251, 21.086], [6.921, 7.766, 24.757], [10.97, 7.635, 21.083], [5.9, 4.465, 21.133], [6.632, 6.385, 18.834], [11.026, 0.753, 21.172], [2.996, 9.702, 18.894], [9.684, 2.515, 22.994], [2.964, 9.512, 24.383], [5.55, 0.763, 23.284], [3.023, 0.747, 20.928], [10.797, 4.265, 23.284], [7.208, 5.945, 20.797], [6.962, 6.01, 22.801], [7.662, 3.889, 18.954], [5.748, 0.664, 21.132], [5.962, 7.69, 21.136], [9.363, 7.761, 24.809], [4.111, 0.763, 24.808], [4.434, 6.013, 22.995], [7.558, 6.31, 16.419], [1.67, 7.765, 24.755], [2.881, 2.285, 18.918], [6.921, 4.262, 24.758], [1.713, 9.511, 22.798], [4.111, 4.262, 24.811], [2.963, 6.012, 24.383], [9.362, 0.762, 24.807], [8.216, 9.512, 24.384], [3.61, 9.033, 14.799], [2.964, 2.51, 24.383], [9.126, 6.328, 19.548], [1.712, 6.013, 22.797], [10.39, 2.355, 19.123], [1.834, 9.566, 20.625], [5.437, 2.555, 19.532], [4.434, 2.514, 22.994], [9.686, 9.512, 22.994], [9.683, 6.014, 22.993], [2.38, 7.999, 13.669], [5.07, 7.79, 17.063], [10.619, 9.413, 19.42], [2.91, 7.802, 20.656], [9.362, 4.264, 24.811], [6.962, 2.505, 22.801], [4.035, 7.926, 18.687], [1.711, 2.504, 22.799], [4.091, 3.909, 18.912], [8.488, 4.194, 21.101], [8.214, 2.511, 24.385], [6.915, 9.513, 20.674], [4.384, 0.73, 19.351], [2.185, 5.867, 20.696], [1.713, 2.355, 20.629], [9.752, 4.249, 19.476], [5.548, 4.264, 23.287], [7.037, 2.648, 20.697], [4.111, 7.762, 24.808], [6.962, 9.51, 22.801], [2.439, 7.328, 17.402], [10.8, 0.764, 23.282], [8.214, 6.012, 24.385], [4.434, 9.513, 22.994], [1.671, 4.265, 24.753], [5.549, 7.765, 23.284], [6.921, 0.764, 24.757], [1.67, 0.763, 24.755], [11.183, 8.287, 14.824], [9.392, 11.04, 18.738], [3.739, 5.929, 19.25], [10.8, 7.763, 23.282], [5.105, 9.816, 14.551], [3.057, 4.5, 17.16], [8.402, 8.705, 15.326], [6.206, 10.122, 15.912], [8.137, 0.918, 20.274], [10.158, 10.185, 16.885], [5.673, 4.39, 17.384], [5.598, 9.439, 19.115], [7.097, 5.099, 17.729], [4.447, 3.571, 14.274], [11.552, 5.42, 18.916], [8.45, 8.004, 21.279], [11.299, 5.493, 16.101], [9.565, 7.945, 20.022], [1.951, 5.726, 17.387], [3.082, 4.046, 20.741], [7.772, 0.966, 17.508], [5.679, 5.83, 13.872], [7.017, 8.392, 17.312], [9.83, 7.438, 17.054], [5.013, 1.228, 17.445], [9.993, 8.795, 15.945], [8.272, 9.073, 19.072], [7.365, 7.026, 14.045], [9.554, 5.811, 16.17], [6.377, 3.982, 10.69]]}, "notes_on_the_results": {"known_limit": "Where our DFT code holds a lanthanide's 4f shell in the core, it uses pslibrary's PAW files with an added f projector. That projector was set by agreement with VASP, so a repeat in VASP isn't wholly independent. "}, "run_times": ["melt and quench of 2 cells with the learned potential PET-MAD, 64 runs (170 atoms): 2,067 to 5,485 s each on 4 vCPUs (AMD EPYC, Intel Xeon).", "r²SCAN relaxation in our DFT code, 127 runs (170 atoms): 118 to 1,572 s each on 16 vCPUs (AMD EPYC, Intel Xeon).", "HSE06 single point in our DFT code, 4 runs (170 atoms): 917 to 1,765 s each on 16 vCPUs (AMD EPYC, Intel Xeon)."]}